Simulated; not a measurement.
{"formula": "Cs2GaP3O10", "space_group": "P2_1/c", "property": "band gap", "method": {"name": "HSE06, without phonons or spin–orbit coupling, but for the values that name the coupling", "program": "dft"}, "notes": ["Coordinates of k are in the reciprocal axes of the conventional cell."], "structure": {"cell": {"a": 12.373, "b": 9.015, "c": 9.577, "beta": 95.33}, "sites": [["Cs", "4e", 0.0387, 0.1028, 0.237], ["Cs", "4e", 0.3538, 0.1184, 0.994], ["Ga", "4e", 0.3469, 0.649, 0.8555], ["P", "4e", 0.1888, 0.715, 0.5686], ["P", "4e", 0.2413, 0.0359, 0.5796], ["P", "4e", 0.4515, 0.5811, 0.1789], ["O", "4e", 0.073, 0.668, 0.5558], ["O", "4e", 0.1762, 0.1645, 0.6174], ["O", "4e", 0.1888, 0.6133, 0.1279], ["O", "4e", 0.2405, 0.7195, 0.4299], ["O", "4e", 0.2602, 0.6282, 0.6785], ["O", "4e", 0.2656, 0.0227, 0.4283], ["O", "4e", 0.356, 0.0444, 0.6735], ["O", "4e", 0.4319, 0.6818, 0.3012], ["O", "4e", 0.4429, 0.6574, 0.0378], ["O", "4e", 0.4454, 0.5047, 0.7816]], "relaxed_in": "r²SCAN", "starting_structure": "a measured one from the Crystallography Open Database"}, "values": {"band_gap_eV": 6.31, "gap_type": "indirect", "valence_top_at": "zone-boundary point k = (0.5, 0, 0)", "conduction_bottom_at": "Γ", "least_direct_gap_eV": 6.35, "least_direct_gap_at": "Γ", "band_gap_with_spin_orbit_eV": 6.31}, "ground_state": {"method": "r²SCAN", "program": "dft", "energy_above_hull_meV_per_atom": 0, "band_gap_eV": 5.19, "magnetic_order": "none"}, "notes_on_the_results": {"notes": ["At their nearest, the two edges' k-points lie 0.26 Å⁻¹ apart.", "Spin–orbit coupling doesn't change the gap in r²SCAN on this structure, and so is taken not to change HSE06's."], "on_the_method": {"known_error": "In our tests on 19 crystals other than halides to which it gave over 6 eV, HSE06 missed the measured gap, mostly an edge of absorption, by 0.65 eV on average, and was usually too narrow."}}, "run_times": {"this_property": ["HSE06 single point with band energies (64 atoms, 6 k-points, bands at 6 k-points): 47 s on 32 vCPUs (AMD EPYC).", "r²SCAN+SOC single point with band energies (64 atoms, 12 k-points, with a search for the band edges over many further k-points): 83 s on 16 vCPUs (AMD EPYC).", "Together these used 47 vCPU-minutes.", "Of these, the runs added for a study of the band edges with spin–orbit coupling (methods run: r²SCAN+SOC) used 22 vCPU-minutes.", "A calculation may also rest on runs that weren't added for it."]}}